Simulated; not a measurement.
{"fragment": "CH2C(O)CHCO", "formula": "C4H3O2", "face": "Ru(0001)", "about": "Part of a network of reactions for the thermal atomic layer deposition of Ru on itself. The slab was cut from the crystal at rev-vdW-DF2's lattice (a = 2.711, c = 4.276 Å), and is 6.4 Å thick, with its lowest 50% of atoms held. In rev-vdW-DF2's tests of this slab with Cl, CO and an adatom, a finer k-mesh than the energies' moved an energy of adsorption by up to 0.01 eV (0.5%), a wider cell (where the site was the same) by 0.01 eV (0.6%), and more held layers by 0.07 eV (3.3%), where the percentages are of those energies' mean size.", "method": "Plane-wave PAW DFT. rev-vdW-DF2 made the structures and vibrations, from starts that learned potentials proposed, and r²SCAN+rVV10, optB88-vdW and RPBE are single points on those structures. optB88-vdW is close kin to rev-vdW-DF2, so their agreement shows little, and RPBE has no dispersion, so it binds large fragments too weakly. A star marks what is adsorbed. Each fragment is alone in its cell on a clean face, where a film that grows is crowded and rough. Energies are electronic, with no zero-point energy unless they say so. The slab is Ru64, with its lowest 32 atoms held, in a cell of 1.02 nm² by 22.5 Å, with a dipole correction. Its k-mesh is 2×2 shifted for structures and 3×3 shifted for energies, which are extrapolated from a Gaussian smearing of 0.2 eV. Each energy had a search for lower electronic states. rev-vdW-DF2's also tested for a magnet, and the other methods have spin only where it found one. Free molecules and solids were relaxed in rev-vdW-DF2 too, in cells and meshes of their own, and each method has one cutoff for them and the slab. Atoms count as bonded within 1.22 times the sum of their covalent radii plus 0.1 Å, and hollows of different stacking aren't told apart. Wavenumbers are with the slab held still, so by the reduced mass the stretch of a bond to one of its atoms is too low, by up to about half where that atom is much the lighter.", "search": "The learned potential PET-MAD relaxed 64 starts, which were made by docking it at random sites. It then tried 32 changes to the lowest. Another learned potential relaxed 96 more starts. DFT relaxed 5 of the proposed structures.", "known_errors": ["Against 9 binding energies of H, O and small molecules on Ru, Rh and Ir, derived from measurements, the mean absolute error was 0.33 eV (29% of the mean size) in rev-vdW-DF2, 0.49 (43%) in r²SCAN+rVV10, 0.33 (29%) in optB88-vdW and 0.29 (25%) in RPBE. In rev-vdW-DF2, all of them were too strong. RPBE's error is mostly that of NH₃ and two alkanes, which it binds too weakly or not at all. In rev-vdW-DF2, 7 differences between them of over 0.2 eV (0.61 on average) were 25% off, and 100% had the right sign. So rev-vdW-DF2 missed our pass mark (0.2 eV and 25%, with differences under 50% off and 85% right in sign). Trends between faces are barely tested. No measured case had a halogen, a precursor or a large ligand, or was on Mo or a compound.", "A random 75 early fragments were searched again, about three times as hard and from another seed. In rev-vdW-DF2 that found a state over 0.1 eV lower (3% of a mean formation energy) in 6 of them, by at most 0.8 eV. The larger ones among them had had about 50 to 65 starts on PET-MAD, where later ones have 112."], "formation_energy_eV": {"reaction": "4 CH4(g) + 2 H2O(g) → CH2C(O)CHCO* + 8.5 H2(g)", "rev-vdW-DF2": 3.56, "r²SCAN+rVV10": 3.94, "optB88-vdW": 3.55, "RPBE": 5.71, "range": "2.16 eV, 52% of their mean size (0.39 eV without RPBE)", "signs": "agree"}, "in_rev-vdW-DF2": {"bonded": "C to 1 Ru (×2); O to 1 Ru (×2); C to 3 Ru", "bonds_to_the_slab_Å": {"C1–Ru(s)": [2.2], "O5–Ru(s)": [2.02], "C6–Ru(s)": [2.18], "C8–Ru(s)": [2.09, 2.36, 2.42], "O9–Ru(s)": [2.1]}, "own_bonds_Å": {"C1–H2": 1.09, "C1–H3": 1.1, "C1–C4": 1.45, "C4–O5": 1.32, "C4–C6": 1.46, "C6–H7": 1.1, "C6–C8": 1.45, "C8–O9": 1.31}, "bader_charge_e": -1.12, "bader_charges_e": {"C1": -0.16, "H2": 0.05, "H3": 0.03, "C4": 0.63, "O5": -1.04, "C6": -0.13, "H7": 0.07, "C8": 0.45, "O9": -1.02}, "work_function_eV": {"clean": 5.3, "with_it": 5.13}, "d_band_centre_of_the_bonded_atoms_when_clean_eV": -1.46, "largest_move_of_a_slab_atom_Å": 0.08, "wavenumbers_cm-1": "127 140 177 242 333 347 378 404 409 460 567 589 618 689 801 896 913 983 1078 1143 1232 1297 1334 1405 2989 3029 3071", "poses_and_their_eV_above_it_on_the_structures_mesh": [["C to 1 Ru (×3); O to 1 Ru (×2); C to 3 Ru", 0.0], ["C to 1 Ru (×2); O to 1 Ru (×2); C to 3 Ru", 0.0], ["C to 1 Ru (×3); O to 2 Ru; C to 3 Ru; O to 1 Ru", 0.31], ["C to 2 Ru; C to 1 Ru (×2); O to 1 Ru (×2); C to 3 Ru", 0.47]], "structure_Å": "C1 0.00 0.00 2.23; H2 0.89 -0.47 2.66; H3 -0.94 -0.37 2.65; C4 0.10 1.44 2.11; O5 1.29 2.00 2.03; C6 -1.10 2.28 2.15; H7 -1.93 1.94 2.77; C8 -1.15 3.66 1.68; O9 -2.17 4.39 2.05; Ru(s) -0.02 -0.30 0.06; Ru(s) 1.39 2.06 0.00; Ru(s) -1.39 2.03 0.00; Ru(s) -2.74 4.43 0.03; Ru(s) -0.03 4.40 0.08"}, "run_times": ["a search for a fragment's poses with the learned potential PET-MAD (73 atoms): 339 s on 16 vCPUs (AMD EPYC).", "relaxations with a learned potential, and not DFT (73 atoms): 16 s on one shared H100.", "rev-vdW-DF2 relaxation of a slab, 6 runs (64 to 73 atoms): 29 to 71 s each on 16 vCPUs (AMD EPYC).", "rev-vdW-DF2 single point on a slab, with a search for lower electronic states, 4 runs (64 to 73 atoms): 16 to 310 s each on 16 vCPUs (AMD EPYC).", "r²SCAN+rVV10 single point on a slab, with a search for lower electronic states, 2 runs (64 to 73 atoms): 130 to 142 s each on 16 vCPUs (AMD EPYC).", "optB88-vdW single point on a slab, with a search for lower electronic states, 2 runs (64 to 73 atoms): 32 to 68 s each on 16 vCPUs (AMD EPYC).", "RPBE single point on a slab, with a search for lower electronic states, 2 runs (64 to 73 atoms): 24 to 37 s each on 16 vCPUs (AMD EPYC).", "rev-vdW-DF2 force constants of an adsorbate by finite differences in the DFT code, 2 runs (73 atoms): 281 to 339 s each on 16 vCPUs (AMD EPYC)."]}